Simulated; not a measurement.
{"formula": "Y3Rh4In", "space_group": "P4/mmm", "property": "optical response and colour of a metal", "method": {"name": "r²SCAN", "program": "dft", "known_error": "In our tests on 21 metals, its reflectance near 633 nm missed the measured one by 4 percentage points in the median, but by 19 to 28 in copper, TiN and AuAl₂, and in an earlier test by 38 in VN."}, "notes": ["The spectrum is that of independent particles, without local fields or spin–orbit coupling. The free electrons' damping isn't calculated, but taken as 0.1 eV. The transitions between bands are smeared by 0.1 eV, and their lifetimes, which would smooth peaks and dips, are left out.", "A reflectance is a flat surface's at normal incidence, and the colour is that of its mirror reflection in daylight. They and ε are means over polarisations. The film is free-standing and has that mean ε, and the sunlight is AM1.5G. The sphere is far smaller than the wavelength, and a value for a range is a mean over photon energy. The dip is the lowest clear local minimum from 390 to 750 nm, and its place is only rough.", "The lowest plasmon is taken as the first energy at which ε₁ rises through zero with an ε₂ under 2, or under 5 if that zero is sharp. The strongest peak of energy loss can lie far higher. Over 8 eV ε₁ often grazes zero, so the plasmon can be many eV wide, and another zero could have counted. Its energy hasn't been tested against measurement."], "structure": {"cell": {"a": 4.73, "c": 6.766}, "sites": [["Y", "1a", 0, 0, 0], ["Y", "1b", 0, 0, 0.5], ["Y", "1c", 0.5, 0.5, 0], ["Rh", "4i", 0, 0.5, 0.2535], ["In", "1d", 0.5, 0.5, 0.5]], "relaxed_in": "r²SCAN", "starting_structure": "a calculated one from the Alexandria database"}, "values": {"unscreened_plasma_energy_of_free_electrons_eV": 3.5, "least_unscreened_plasma_energy_over_polarisations_eV": 3.34, "polarisation_of_plasmon_and_onset": "along c", "lowest_plasmon_eV": 12.09, "interband_onset_eV": null, "reflectance_percent": {"450 nm": 37, "550 nm": 46, "633 nm": 53, "650 nm": 53}, "permittivity_at_633_nm": {"ε1": -3.1, "ε2": 14}, "dip_in_reflectance": {"wavelength_nm": 440, "reflectance_percent": 37}, "interband_ε2": {"0.5 eV": 62, "0.75 eV": 46, "1 eV": 40, "1.25 eV": 25, "1.5 eV": 19, "2 eV": 13, "3 eV": 10, "5 eV": 9.5}, "plasmonic_quality_−ε1/ε2_at_633_nm": 0.22, "colour_CIELAB": {"L*": 74, "a*": 3, "b*": 10, "C*": 11}, "sunlight_absorbed_by_an_opaque_piece_percent": 43, "daylight_through_a_10_nm_film_percent": 37, "width_of_hyperbolic_range_eV": 0.0, "absorption_of_a_small_sphere_in_water_um2_per_um3": {"400 to 700 nm": 20, "700 to 1350 nm": 6.3}, "mean_interband_ε2_from_800_to_2500_nm": 36}, "ground_state": {"method": "r²SCAN", "program": "dft", "energy_above_hull_meV_per_atom": 23, "magnetic_order": "none"}, "notes_on_the_results": {"notes": ["The free electrons' plasma energy is 3.50 eV (3.3 across c and 3.8 along c). The plasmon is given for light polarised along c, where the crystal conducts best. That polarisation's ε₁ first rises through zero at 1.86 eV, but with an ε₂ of 13 that is too damped to count as a plasmon. The lowest zero that is sharp, or has little loss, is the plasmon at 12.09 eV.", "For light polarised along c, the ε₂ of the transitions between bands is already over 1 at 0.3 eV, the lowest energy that is looked at, so no onset is given. A clear window, in which it stays under 1 just above the plasmon, is looked for only where the plasmon lies under 5 eV.", "At 633 nm, by axis, ε is −4.6 + 14i across c and 0.11 + 14i along c. Depending on the polarisation, it reflects 56% across c and 47% along c, a contrast of 8 points by the unrounded values.", "The absorption of a small sphere of it in water has no strong, clear peak between 0.5 and 5 eV, but rises to 50 μm² per μm³ by 5 eV. The sphere's plasmon needs ε₁ near −3.5 and a small ε₂.", "From 4.86 eV to 5.54 eV, ε₁ is negative for one polarisation and positive for another, and that is the widest of several such stretches. But to count as hyperbolic it has to be larger in size than ε₂ in both, and no such range is 0.05 eV wide. Within that stretch it comes nearest at 5.40 eV, where ε is 0.65 + 8.7i across c and −1.5 + 10i along c.", "The remaining notes are on the crystal's structure and ground state.", "Another structure of this formula, one built by analogy with a form of Y₃MgRh₄, in space group R-3m, lies 6 meV per atom below the crystal."]}, "run_times": {"this_property": ["r²SCAN single point with independent-particle optics (8 atoms, 392 k-points, 196-point k-mesh for the optics, 138 bands, k·p interpolation between the k-points): 89 s on 4 vCPUs (Intel Xeon)."]}}